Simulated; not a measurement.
{"formula": "K2ZnTe2", "space_group": "Ibam", "property": "effective masses", "method": {"name": "r²SCAN+rVV10 without spin–orbit coupling or phonons, as the bare bands' conductivity masses, averaged over each edge's carriers at 300 K", "program": "The DFT code and BoltzTraP2 26.3.1", "known_error": "In our tests against HSE06 with spin–orbit coupling, r²SCAN's mean masses were 8% off for the electrons of 12 semiconductors and 13% off for the holes of nine, which were mostly too light."}, "notes": ["A carrier's mass is the harmonic mean over directions.", "The distance to the next band is the least at one k-point, among the states within 0.1 eV of the edge.", "Spin–orbit coupling on its heavy atoms can change the masses markedly.", "Coordinates of k are in the reciprocal axes of the conventional cell.", "The remaining notes are on the crystal's structure and ground state.", "The gap in r²SCAN+rVV10 is typically 20 to 30% too narrow, by our tests.", "With spin–orbit coupling a gap in r²SCAN+rVV10 is usually too narrow, so it needn't be nearer the real one than the gap without."], "structure": {"cell": {"a": 7.217, "b": 13.979, "c": 6.883}, "sites": [["K", "8j", 0.1841, 0.359, 0], ["Zn", "4a", 0, 0, 0.25], ["Te", "8j", 0.1959, 0.1076, 0]], "relaxed_in": "r²SCAN+rVV10", "starting_structure": "a calculated one from the Materials Project"}, "values": {"electron_mass_mₑ": 0.85, "electron_masses_by_direction_mₑ": {"along b": 0.55, "along a": 0.81, "along c": 2.2}, "electron_density_of_states_mass_mₑ": 1.1, "effective_density_of_conduction_states_at_300_K_per_cm3": 3e+19, "conduction_bottom_at": "zone-boundary point k = (0, 1, 0)", "distance_to_the_next_conduction_band_eV": 1.0, "hole_mass_mₑ": 1.9, "hole_masses_by_direction_mₑ": {"along a": 1.5, "along b": 1.7, "along c": 3.6}, "hole_density_of_states_mass_mₑ": 2.5, "effective_density_of_valence_states_at_300_K_per_cm3": 9.9e+19, "valence_top_at": "Γ", "distance_to_the_next_valence_band_eV": 0.0}, "ground_state": {"method": "r²SCAN+rVV10", "program": "dft", "energy_above_hull_meV_per_atom": 0, "magnetic_order": "none"}, "run_times": {"this_property": ["r²SCAN+rVV10 single point with band energies (10 atoms, 32 k-points, bands at 32 k-points): 13 s on 4 vCPUs (AMD EPYC).", "r²SCAN+rVV10 single point with band energies, 5 runs (10 atoms, 32 k-points): from 7 s (bands at 50 k-points) to 20 s (bands at 198 k-points) on 16 vCPUs (AMD EPYC), summing to 68 s.", "BoltzTraP2, band interpolation and Boltzmann transport (10 atoms, 5 bands, 494 irreducible k-points): 10 s on 4 vCPUs (AMD EPYC).", "Together these used 20 vCPU-minutes."]}}